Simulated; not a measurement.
{"formula": "MnGeSe3", "space_group": "R-3", "property": "phonon spectrum", "method": {"name": "harmonic phonons by finite displacements in r²SCAN+rVV10", "program": "The DFT code for the forces and phonopy 4.13 for the interpolation, with our own scripts for the force constants and sums", "known_error": "In our tests on crystals that r²SCAN makes magnetic metals, the highest optical frequency at Γ, without any longitudinal shift, was typically 4% from the measured one and at worst 19% (12 crystals), but it gave a stable ferromagnet (hcp Co) a large imaginary mode in two programs."}, "notes": ["The force constants are from frozen waves at 4 distinct wavevectors, on a superlattice that is at least 12 Å across. The softest waves were calculated again with more k-points.", "The electrons are smeared by 0.15 eV, which weakens any anomaly that comes from the Fermi surface.", "The sums over the modes are given whether or not the crystal survives to each temperature, and leave out anharmonicity, thermal expansion, the electrons' part and the spins' part.", "The k-points can move a metal's low modes far: in our tests a denser mesh raised one by half in one metal, and made a large imaginary one real in another.", "An instability that the Fermi surface causes between the calculated wavevectors could be missed, as could a weak one to a uniform strain.", "The Debye temperature is that of a Debye spectrum with the same mean frequency, and can lie far from the usual one, which rests on the sound waves.", "The dispersion's lines are in the reciprocal axes of the conventional cell, and run from Γ up to the wave that doubles the primitive cell. A point with * is interpolated, which is least sure for the lowest branches, and can make a real mode imaginary.", "Wavevectors q are in the reciprocal axes of the conventional cell.", "The remaining notes are on the crystal's structure and ground state.", "Without a U, r²SCAN+rVV10 can turn an insulating sulfide or selenide with moments into a metal, as r²SCAN did GaV₄S₈ in our tests, though most such metals had no gap in HSE06 either.", "r²SCAN+rVV10 can give a metal moments that are too large, or that the real one lacks, and can choose the wrong order."], "caution": "Some of these results are doubtful; see the notes after them.", "structure": {"cell": {"a": 6.38, "c": 19.375}, "sites": [["Mn", "6c", 0, 0, 0.1658], ["Ge", "6c", 0, 0, 0.439], ["Se", "18f", 0.0023, 0.3638, 0.4139]], "relaxed_in": "r²SCAN+rVV10", "starting_structure": "a calculated one from the Alexandria database"}, "values": {"has_imaginary_modes": false, "highest_frequency_cm-1": 304, "optical_frequencies_at_gamma_cm-1": [70, 70, 82, 88, 89, 89, 90, 105, 105, 121, 121, 129, 129, 141, 185, 185, 185, 187, 194, 194, 194, 230, 272, 272, 278, 278, 304], "frequencies_at_zone_boundary_cm-1": {"q = (0, 0, 3/2)": [20, 20, 44, 66, 66, 83, 86, 93, 93, 98, 107, 107, 122, 122, 128, 129, 129, 184, 186, 186, 186, 193, 193, 193, 230, 271, 271, 278, 278, 303], "q = (1/2, 0, 1/2)": [44, 53, 66, 75, 75, 80, 86, 91, 95, 103, 105, 107, 109, 111, 115, 115, 128, 181, 184, 184, 195, 198, 200, 202, 210, 264, 268, 274, 284, 301], "q = (0, 1/2, 1)": [48, 51, 69, 71, 78, 85, 88, 89, 98, 99, 103, 104, 105, 107, 118, 119, 128, 181, 184, 185, 193, 199, 199, 200, 211, 265, 267, 276, 284, 302]}, "dispersion_cm-1": {"(ζ, 0, 0)": {"ζ = 0": [0, 0, 0, 70, 70, 82, 88, 89, 89, 90, 105, 105, 121, 121, 129, 129, 141, 185, 185, 185, 187, 194, 194, 194, 230, 272, 272, 278, 278, 304], "ζ = 3/4*": [35, 43, 59, 69, 77, 80, 91, 93, 95, 100, 106, 107, 108, 109, 116, 121, 131, 182, 184, 188, 190, 195, 197, 202, 218, 267, 269, 277, 281, 302], "ζ = 3/2": [48, 51, 69, 71, 78, 85, 88, 89, 98, 99, 103, 104, 105, 107, 118, 119, 128, 181, 184, 185, 193, 199, 199, 200, 211, 265, 267, 276, 284, 302]}, "(ζ, ζ, 0)": {"ζ = 0": [0, 0, 0, 70, 70, 82, 88, 89, 89, 90, 105, 105, 121, 121, 129, 129, 141, 185, 185, 185, 187, 194, 194, 194, 230, 272, 272, 278, 278, 304], "ζ = 1/3*": [52, 56, 58, 66, 68, 72, 91, 93, 96, 97, 101, 107, 116, 120, 122, 123, 127, 176, 182, 183, 185, 201, 202, 203, 213, 265, 266, 279, 280, 301], "ζ = 1/2": [48, 51, 69, 71, 78, 85, 88, 89, 98, 99, 103, 104, 105, 107, 118, 119, 128, 181, 184, 185, 193, 199, 199, 200, 211, 265, 267, 276, 284, 302]}, "(0, 0, ζ)": {"ζ = 0": [0, 0, 0, 70, 70, 82, 88, 89, 89, 90, 105, 105, 121, 121, 129, 129, 141, 185, 185, 185, 187, 194, 194, 194, 230, 272, 272, 278, 278, 304], "ζ = 3/4*": [14, 14, 30, 68, 68, 81, 88, 91, 91, 94, 106, 106, 121, 121, 129, 129, 135, 185, 185, 185, 187, 194, 194, 194, 230, 272, 272, 278, 278, 304], "ζ = 3/2": [20, 20, 44, 66, 66, 83, 86, 93, 93, 98, 107, 107, 122, 122, 128, 129, 129, 184, 186, 186, 186, 193, 193, 193, 230, 271, 271, 278, 278, 303]}}, "density_of_states": {"bin_width_cm-1": 20, "percent_of_modes": [0, 2, 5, 10, 15, 18, 6, 0, 1, 18, 7, 1, 0, 10, 3, 3]}, "mean_frequency_cm-1": 150, "mean_frequency_by_element_cm-1": {"Mn": 164, "Ge": 197, "Se": 129}, "debye_temperature_of_the_mean_frequency_K": 287, "widest_gap_cm-1": 35, "branch_groups": [{"branches": 17, "range_cm-1": [0, 141], "kinetic_energy_percent": {"Se": 76, "Ge": 14}}, {"branches": 8, "range_cm-1": [176, 231], "kinetic_energy_percent": {"Mn": 53, "Se": 44}}, {"branches": 4, "range_cm-1": [264, 284], "kinetic_energy_percent": {"Ge": 59, "Se": 39}}, {"branches": 1, "range_cm-1": [301, 304], "kinetic_energy_percent": {"Ge": 94}}], "zero_point_energy_meV_per_atom": 27.9, "vibrational_free_energy_meV_per_atom": {"50 K": 27, "100 K": 22, "200 K": 0, "298 K": -34, "600 K": -180, "1000 K": -433}, "vibrational_entropy_J_per_K_mol_atoms": {"50 K": 5.1, "100 K": 14.2, "200 K": 28.0, "298 K": 37.2, "600 K": 54.2, "1000 K": 66.8}, "isochoric_heat_capacity_J_per_K_mol_atoms": {"50 K": 9.1, "100 K": 17.0, "200 K": 22.3, "298 K": 23.7, "600 K": 24.6, "1000 K": 24.8}, "isochoric_specific_heat_at_298_K_J_per_g_K": 0.325, "mean_on_site_force_constant_N_per_m": {"Mn": 97, "Ge": 208, "Se": 97}, "rms_displacement_along_one_axis_at_298_K_Å": {"Mn": 0.111, "Ge": 0.109, "Se": 0.115}, "rms_displacement_along_one_axis_at_0_K_Å": {"Mn": 0.048, "Ge": 0.043, "Se": 0.046}, "rms_displacement_by_axis_at_298_K_Å": {"Mn": {"c": 0.13, "perpendicular to c": 0.101}, "Ge": {"c": 0.131, "perpendicular to c": 0.097}, "Se": {"c": 0.13, "perpendicular to c": 0.108}}}, "ground_state": {"method": "r²SCAN+rVV10", "program": "dft", "energy_above_hull_meV_per_atom": 50, "magnetic_order": "ferromagnetic"}, "notes_on_the_results": {"notes": ["The zone's boundary is listed only where a wave doubles the cell. The softest mode there has 64% of its kinetic energy on Se, 20% on Ge and 16% on Mn, and moves the atoms mostly perpendicular to c.", "The displacements are rough, since they rest on long waves that slide layers, chains or molecules past one another.", "The forces are those of its calculated ferromagnetic order at 0 K.", "The remaining notes are on the crystal's structure and ground state.", "The Mn ions lie on a symmetry axis and, by a rough count from the net moment, may have their d level partly filled. Uniform strains that split it led to no clearly lower state, but no run started from a Jahn–Teller distortion that alternates from ion to ion. So r²SCAN+rVV10 could have missed a gap that needs such a distortion, or an order of the orbitals or charges."]}, "run_times": {"this_property": ["r²SCAN+rVV10 single point, 54 runs (spin-polarised): from 53 s (10 atoms, 784 k-points) to 9.8 min (20 atoms, 392 k-points) on 16 vCPUs (Intel Xeon), summing to 3.1 h.", "phonopy, phonon spectrum and thermal properties from given force constants (10 atoms): 3 s on 4 vCPUs (Intel Xeon).", "phonopy, phonon density of states from given force constants (10 atoms): 2 s on 4 vCPUs (Intel Xeon).", "phonopy, phonon dispersion from given force constants (10 atoms): 3 s on 4 vCPUs (Intel Xeon).", "Together these used 49 vCPU-hours."]}}